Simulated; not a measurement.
{"formula": "GdScO3", "space_group": "Pnma", "property": "the electronic and static permittivities, Born charges and optical vibrations at Γ", "method": {"name": "the dielectric response, starting from the crystal as relaxed in r²SCAN", "program": "our DFT code", "run_in": "r²SCAN, with HSE06's ε∞", "by_quantity": ["birefringence: HSE06, on the structure from r²SCAN, of the electrons alone, at long wavelengths; in size", "electronic permittivity: HSE06, on the structure from r²SCAN", "refractive index: HSE06, on the structure from r²SCAN, of the electrons alone, at long wavelengths"], "in_general": "Perturbation theory gives the electronic permittivity and, except in most magnets, the Born charges. Where it can't take the ground state's functional, another stands in. Harmonic vibrations give the ions' part. Against measurements, r²SCAN's electronic permittivity was typically 5% off (HSE06's 2%), at worst 31% high or 66% low, and the top frequency 3%. Across 120 crystals, r²SCAN's static permittivity was typically 4% off below 20, and 21% above. Our DFT code gives the electrons' response and force constants. A repeat uses VASP. Our own scripts take slopes where runs give only forces or Berry phases, impose symmetry and sum rules, find the modes, and apply Gonze and Lee's formulas."}, "caution": "Some of these results are doubtful; see the notes after them.", "values": {"electronic_permittivity": "4.21 (in HSE06, on the structure from r²SCAN)", "static_permittivity": 25.8, "refractive_index": "2.051 (in HSE06, on the structure from r²SCAN)", "birefringence": "0.049 (in HSE06, on the structure from r²SCAN)", "lowest_optical_vibration_at_Γ_in_cm⁻¹": "84 (in r²SCAN)", "highest_vibration_at_Γ_without_the_longitudinal_shift_in_cm⁻¹": "663 (in r²SCAN)", "highest_vibration_at_Γ_with_the_longitudinal_shift_in_cm⁻¹": 697}, "structure": {"cell": {"a": 5.75, "b": 7.944, "c": 5.479}, "sites": [["Gd", "4c", 0.0609, 0.25, 0.4819], ["Sc", "4a", 0, 0, 0], ["O", "4c", 0.4498, 0.25, 0.6221], ["O", "8d", 0.1953, 0.5638, 0.6929]], "relaxed_in": "r²SCAN", "starting_structure": "a measured one from the Crystallography Open Database"}, "notes_on_the_results": {"notes": ["Our DFT code calculated the vibrations at Γ and the Born charges in r²SCAN, from the forces and the Berry phases with atoms moved, for the relaxed crystal, in its magnetic order. Perturbation theory here doesn't take that functional with spin, so the electronic permittivity is HSE06's, on the same structure. The field's k-mesh was a little too coarse. So the response is corrected by half of the change that PBEsol shows from that mesh to a converged one, since HSE06's electronic permittivity changed by about that share in our tests. Uncorrected, its mean is 4.20. In our tests HSE06's electronic permittivity was 5% below the measured one in MnO, and 7 to 25% below PBEsol+U's in four oxides.", "Electronic permittivity ε∞, with the ions held: 4.26 along a, 4.08 along b and 4.28 along c, with a mean of 4.21. Well below the gap and above the vibrations, the mean gives a refractive index of 2.051, and the birefringence is 0.049.", "Born charges in e, as means over directions: Gd +3.92 (principal values +3.57, +3.90 and +4.29), Sc +4.01, O1 −2.66 (principal values −3.01, −2.99 and −1.98), O2 −2.63 (principal values −3.25, −2.51 and −2.14).", "Static permittivity, with the ions free and the cell held: 22.2 along a, 29.1 along b and 26.2 along c, with a mean of 25.8. Of the 21.6 that the ions add to the mean, 5.27 comes from the vibration at 124 cm⁻¹ (kinetic energy 69% O, 20% Gd and 11% Sc), 3.77 from that at 166 cm⁻¹ (55% O, 29% Gd and 16% Sc) and 2.06 from that at 193 cm⁻¹ (43% O, 33% Gd and 25% Sc). The lowest vibration that adds 0.1 or more is at 97 cm⁻¹ (83% Gd and 12% Sc), and adds 0.29. The polar vibrations' mean frequency, weighted by what each adds and taken over inverse squares, is 177 cm⁻¹.", "Optical vibrations at Γ, without the longitudinal shift, run from 84 to 663 cm⁻¹, and number 57. The lowest one's kinetic energy is 77% Gd and 17% O, and the highest one's 100% O. With the field that a long polar wave brings, the highest frequency in any direction is 697 cm⁻¹, and that vibration's kinetic energy is 76% O and 20% Sc.", "For comparison, the crystal was relaxed again and calculated wholly in PBEsol. Its volume there is 1.7% smaller. That gives a mean electronic permittivity of 5.06 and a static one of 28.0, with the lowest vibration at 81 cm⁻¹."], "on_the_method": {"caveats": ["Our DFT code calculated the vibrations at Γ and the Born charges in r²SCAN, from the forces and the Berry phases with atoms moved, for the relaxed crystal, in its magnetic order. Perturbation theory here doesn't take that functional with spin, so the electronic permittivity is HSE06's, on the same structure. The field's k-mesh was a little too coarse. So the response is corrected by half of the change that PBEsol shows from that mesh to a converged one, since HSE06's electronic permittivity changed by about that share in our tests. Uncorrected, its mean is 4.20. In our tests HSE06's electronic permittivity was 5% below the measured one in MnO, and 7 to 25% below PBEsol+U's in four oxides."]}}, "run_times": {"this_calculation": ["Our DFT code, r²SCAN finite-difference Γ-point phonons with their ground state (20 atoms, 36 k-points, spin-polarised): 9.8 min on 16 vCPUs (AMD EPYC).", "Our DFT code, r²SCAN single point with Berry-phase polarisation (20 atoms, 60 k-points, spin-polarised): 3.5 min on 4 vCPUs (Intel Xeon).", "Our DFT code, r²SCAN single point with Berry-phase polarisation, 17 runs (20 atoms, 60 k-points, spin-polarised): 41 s to 1.8 min each on 16 vCPUs, summing to 20 min.", "Our DFT code, HSE06 single point (20 atoms, 18 k-points, spin-polarised): 41 s on 16 vCPUs (AMD EPYC).", "Our DFT code, HSE06 DFPT permittivity and Born charges with their ground state (20 atoms, 18 k-points, spin-polarised): 13 min on 32 vCPUs (AMD EPYC).", "Our DFT code, PBEsol single point, 3 runs (20 atoms, spin-polarised): from 29 s (36 k-points) to 2.1 min (150 k-points) on 4 vCPUs (Intel Xeon), summing to 3.7 min.", "Our DFT code, PBEsol single point with band energies, 3 runs (20 atoms, 150 k-points, spin-polarised): from 24 s to 44 s (both of those: bands at 70 k-points) on 16 vCPUs, summing to 1.8 min.", "Our DFT code, PBEsol single point with band energies (20 atoms, 150 k-points, bands at 4 k-points, spin-polarised): 72 s on 4 vCPUs (Intel Xeon).", "Our DFT code, PBEsol DFPT permittivity and Born charges with their ground state, 2 runs (20 atoms, spin-polarised): 1.7 min (18 k-points) and 3.7 min (36 k-points, 144-point k-mesh for the field's response in a reduced basis) on 16 vCPUs (Intel Xeon).", "Our DFT code, PBEsol relaxation (20 atoms, 36 k-points, spin-polarised, 6 steps): 11 s on 16 vCPUs (AMD EPYC).", "Our DFT code, PBEsol DFPT Γ-point phonons, permittivity and Born charges with their ground state (20 atoms, 36 k-points, 144-point k-mesh for the field's response in a reduced basis, spin-polarised): 13 min on 16 vCPUs (Intel Xeon).", "Together these used 21 vCPU-hours."]}}